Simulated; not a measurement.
{"formula": "CaY2Ga9", "space_group": "P4/mmm", "property": "plasma frequency and Fermi velocity", "method": {"name": "r²SCAN", "program": "The DFT code and BoltzTraP2 26.3.1", "known_error": "In our tests on 28 metals, its plasma frequencies missed the measured ones by 13% in the median and were mostly too high, most of all in the magnets Fe and FeSn, at 1.7 and 2.6 times the measured."}, "notes": ["BoltzTraP2 interpolated the bands from 3795 irreducible k-points. The sums over the Fermi surface are at 300 K, without spin–orbit coupling. The plasma frequency is Drude's, unscreened. All electrons are taken to have one mean free path λ, which isn't calculated. Correlations that make electrons heavier are left out."], "values": {"plasma_frequency_eV": 6.63, "rms_fermi_velocity_1e5_m_per_s": 8.9, "resistivity_times_mean_free_path_1e-16_ohm_m2": 10.7, "lowest_plasma_frequency_eV": 6.63, "highest_plasma_frequency_eV": 6.64, "resistivity_times_mean_free_path_along_best_axis_1e-16_ohm_m2": 10.7, "resistivity_times_mean_free_path_along_worst_axis_1e-16_ohm_m2": 10.8}, "structure": {"cell": {"a": 4.26, "c": 12.782}, "sites": [["Ca", "1a", 0, 0, 0], ["Y", "2g", 0, 0, 0.3353], ["Ga", "1c", 0.5, 0.5, 0], ["Ga", "2e", 0, 0.5, 0.5], ["Ga", "2h", 0.5, 0.5, 0.3339], ["Ga", "4i", 0, 0.5, 0.1665]], "relaxed_in": "r²SCAN", "starting_structure": "a calculated one from the Alexandria database"}, "ground_state": {"method": "r²SCAN", "program": "dft", "energy_above_hull_meV_per_atom": 113, "magnetic_order": "none"}, "notes_on_the_results": {"notes": ["The plasma frequency is 6.63 eV in the ab plane and 6.64 along c, with a root mean square of 6.63. On their own k-mesh, these sums have 0.41 states per eV and atom at the Fermi level.", "The resistivity times λ is 10.7 × 10⁻¹⁶ Ω m² in the ab plane and 10.8 along c, with a harmonic mean of 10.7."]}, "run_times": {"this_property": ["r²SCAN single point with band energies (12 atoms, 243 k-points, bands at 45 k-points): 12 s on 4 vCPUs (AMD EPYC).", "r²SCAN single point with band energies, 11 runs (12 atoms, 243 k-points): from 10 s (bands at 105 k-points) to 78 s (bands at 1,898 k-points) on 16 vCPUs (AMD EPYC), summing to 5.5 min.", "BoltzTraP2, band interpolation and Boltzmann transport, 5 runs (12 atoms): from 9 s (7 bands, 45 irreducible k-points) to 29 s (8 bands, 1,416 irreducible k-points) on 4 vCPUs (AMD EPYC), summing to 78 s.", "BoltzTraP2, band interpolation and Boltzmann transport (12 atoms, 8 bands, 3,795 irreducible k-points): 2.2 min on 32 vCPUs (AMD EPYC).", "Together these used 2.7 vCPU-hours."]}}